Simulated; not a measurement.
{"formula": "BaNpMoO6", "space_group": "C2", "property": "electric field gradients and quadrupole couplings", "method": {"name": "r²SCAN+U (U = 1 eV on Np and 2.7 eV on Mo)", "program": "dft", "known_error": "In our tests on 74 crystals, none a known magnet or with a U, 83 quadrupole couplings lay typically 10% from the measured ones, but small ones can be far off, and in four salts with nearly degenerate d orbitals Fe's Mössbauer splittings were mostly 1.6 to 3 times too large."}, "notes": ["The gradients are for atoms at rest. Vzz is the tensor's principal value of largest size. A coupling is the size of eQVzz/h, for the isotope's tabulated quadrupole moment Q (Stone, IAEA, INDC(NDS)-0833, 2021). A site's number counts its element's sites in the structure's order.", "Spin–orbit coupling is left out, which can move the gradients at and beside Np. In our tests it moved some heavy elements' by next to nothing, and Bi's in Bi₂Se₃ by over half.", "The gradients are those of the magnetic state, whose order, uneven filling of the orbitals or slight distortion can give a site a gradient or an asymmetry that the structure's symmetry forbids. Where it makes a site's atoms differ, the largest is given. An NQR line leaves out the hyperfine field of that order, which would split it.", "The remaining notes are on the crystal's structure and ground state.", "The ground state's moments on neptunium are the spins alone, without the orbital moments that spin–orbit coupling brings. The real moments on neptunium, and their order, may be quite different, or they may vanish.", "The gap in r²SCAN+U may be too narrow, but a U on Mo or W can also open a gap in a crystal that is really a metal.", "r²SCAN+U can choose the wrong magnetic order, or give one to a crystal that really has none."], "caution": "Some of these results are doubtful; see the notes after them.", "values": {"sites": {"Ba": {"Vzz_1e21_V_per_m2": -8.43, "asymmetry": 0.09, "isotope": "137Ba", "quadrupole_coupling_size_MHz": 48.1, "highest_NQR_line_MHz": 24.1}, "Np": {"Vzz_1e21_V_per_m2": null}, "Mo": {"Vzz_1e21_V_per_m2": -9.14, "asymmetry": 0.03, "isotope": "95Mo", "quadrupole_coupling_size_MHz": 4.86, "highest_NQR_line_MHz": 1.46}, "O1": {"Vzz_1e21_V_per_m2": -2.75, "asymmetry": 0.73, "Vzz_axis": "at 81° to its shortest bond (to Np)", "isotope": "17O", "quadrupole_coupling_size_MHz": 1.7, "highest_NQR_line_MHz": 0.47}, "O2": {"Vzz_1e21_V_per_m2": 2.04, "asymmetry": 0.39, "Vzz_axis": "at 30° to its shortest bond (to Mo)", "isotope": "17O", "quadrupole_coupling_size_MHz": 1.26, "highest_NQR_line_MHz": 0.369}, "O3": {"Vzz_1e21_V_per_m2": -3.42, "asymmetry": 0.93, "Vzz_axis": "at 80° to its shortest bond (to Np)", "isotope": "17O", "quadrupole_coupling_size_MHz": 2.12, "highest_NQR_line_MHz": 0.567}}}, "structure": {"cell": {"a": 5.629, "b": 9.367, "c": 5.706, "beta": 91.62}, "sites": [["Ba", "2a", 0, 0, 0], ["Np", "2b", 0, 0.3319, 0.5], ["Mo", "2b", 0, 0.6768, 0.5], ["O", "4c", 0.1296, 0.5008, 0.6889], ["O", "4c", 0.1813, 0.8052, 0.7022], ["O", "4c", 0.1899, 0.1851, 0.692]], "relaxed_in": "r²SCAN+U (U = 1 eV on Np and 2.7 eV on Mo)", "starting_structure": "a calculated one from the Alexandria database"}, "ground_state": {"method": "r²SCAN+U", "program": "dft", "energy_above_hull_meV_per_atom": 227, "magnetic_order": "ferromagnetic", "kind_of_order_is_decided_in_this_method": false}, "notes_on_the_results": {"notes": ["In 10²¹ V/m², Vzz comes out as +26.7 (asymmetry 0.13) at Np. That isn't given as a value, since the f shell may be partly filled, and this calculation can't be relied on for which of its orbitals are filled.", "By Löwdin's projections, O1's p orbital along the axis of Vzz holds 1.66 electrons, and the two across it 1.57 each on average; O2's p orbital along the axis of Vzz holds 1.57 electrons, and the two across it 1.63 each on average; O3's p orbital along the axis of Vzz holds 1.67 electrons, and the two across it 1.56 each on average. These counts move charge from anions to cations, so they compare only between sites with like neighbours, and to about 0.03 electron. In our tests an imbalance of under 0.2 electron followed the gradient poorly.", "Where the asymmetry is near 1, Vzz's sign and axis say little.", "The remaining notes are on the crystal's structure and ground state.", "The magnetic order is undecided, since the lowest states are too close to rank with confidence.", "The electrons with a U may settle in several states, and this is the lowest that a search found in this cell."]}, "run_times": {"this_property": ["r²SCAN+U single point with electric field gradients (9 atoms, 384 k-points, spin-polarised): 49 s on 16 vCPUs (Intel Xeon).", "r²SCAN+U single point (9 atoms, 384 k-points, spin-polarised): 54 s on 16 vCPUs (Intel Xeon).", "Together these used 27 vCPU-minutes."]}}